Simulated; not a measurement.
{"formula": "CH4LaNaO7P2", "space_group": "P2_1/c", "property": "effective masses", "method": {"name": "r²SCAN+rVV10 without spin–orbit coupling or phonons, as the bare bands' conductivity masses, averaged over each edge's carriers at 300 K", "program": "The DFT code and BoltzTraP2 26.3.1"}, "notes": ["A carrier's mass is the harmonic mean over directions.", "The distance to the next band is the least at one k-point, among the states within 0.1 eV of the edge.", "A density-of-states mass gives the effective density of states at 300 K, and can lie under the conductivity mass where a band isn't parabolic.", "Values are capped at 50 mₑ. A heavier mass is only rough, and the interpolation's noise can make it far too light.", "The remaining notes are on the crystal's structure and ground state.", "The gap in r²SCAN+rVV10 is typically 20 to 30% too narrow, by our tests."], "caution": "Some of these results are doubtful; see the notes after them.", "structure": {"cell": {"a": 6.828, "b": 14.884, "c": 6.758, "beta": 90.09}, "sites": [["Na", "4e", 0.1889, 0.0391, 0.1476], ["La", "4e", 0.322, 0.5993, 0.1077], ["H", "4e", 0.0486, 0.7267, 0.3742], ["H", "4e", 0.1137, 0.6535, 0.513], ["H", "4e", 0.1974, 0.2173, 0.8854], ["H", "4e", 0.3318, 0.2439, 0.6731], ["C", "4e", 0.2965, 0.1892, 0.7746], ["P", "4e", 0.1704, 0.1034, 0.6389], ["P", "4e", 0.4758, 0.6576, 0.608], ["O", "4e", 0.0091, 0.6477, 0.952], ["O", "4e", 0.0545, 0.661, 0.3834], ["O", "4e", 0.1224, 0.025, 0.7794], ["O", "4e", 0.3114, 0.066, 0.4796], ["O", "4e", 0.3647, 0.5932, 0.7431], ["O", "4e", 0.3657, 0.7459, 0.5784], ["O", "4e", 0.4796, 0.1131, 0.091]], "relaxed_in": "r²SCAN+rVV10", "starting_structure": "a measured one from the Crystallography Open Database"}, "values": {"electron_mass_mₑ": "over 50", "electron_masses_by_direction_mₑ": {"at 5° from a": 23, "at 5° from the normal to the ab plane": "over 50", "along b": "over 50"}, "electron_density_of_states_mass_mₑ": 16, "effective_density_of_conduction_states_at_300_K_per_cm3": 1.6e+21, "conduction_bottom_at": "Γ", "distance_to_the_next_conduction_band_eV": 0.0, "hole_mass_mₑ": 12, "hole_masses_by_direction_mₑ": {"along b": 7.0, "at 9° from a": 15, "at 9° from the normal to the ab plane": 22}, "hole_density_of_states_mass_mₑ": 9.8, "effective_density_of_valence_states_at_300_K_per_cm3": 7.7e+20, "valence_top_at": "Γ", "distance_to_the_next_valence_band_eV": 0.0}, "ground_state": {"method": "r²SCAN+rVV10", "program": "dft", "energy_above_hull_meV_per_atom": 71, "magnetic_order": "none"}, "notes_on_the_results": {"notes": ["Electrons, whose edge lies at Γ: 23.2 mₑ at 5° from a, 270 at 5° from the normal to the ab plane and 420 along b, with a harmonic mean of 61. Their density-of-states mass, with all bands and valleys, is 16.0 mₑ. At the edge's own wavevector, the next band lies 0.02 eV higher. Among the states within 0.1 eV of the edge, that vertical distance falls to zero.", "The remaining notes are on the crystal's structure and ground state.", "Started from a learned potential's guess instead, DFT relaxes the crystal into another form, with space group P2_1/c and 10.77 Å³ per atom, which is 3 meV per atom lower."], "on_the_method": {"known_error": "We have no test on bands as narrow as its electrons' and holes', whose masses depend strongly on the functional, and whose real carriers often hop as small polarons."}}, "run_times": {"this_property": ["r²SCAN+rVV10 single point with band energies, 6 runs (64 atoms, 16 k-points): from 12 s (bands at 1 k-point) to 1.8 min (bands at 320 k-points) on 16 vCPUs (AMD EPYC), summing to 6.7 min.", "BoltzTraP2, band interpolation and Boltzmann transport (64 atoms, 39 bands, 255 irreducible k-points): 6 s on 4 vCPUs (Intel Xeon).", "Together these used 1.8 vCPU-hours."]}}